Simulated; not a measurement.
{"material": "Pnma TiB(001) on P-6m2 WC(10-10)", "family": "joints between two conductors", "design": {"substrate": "WC", "film": "TiB", "fit": 1}, "method": "One abrupt interface between two stoichiometric slabs in vacuum, at 0 K, with the film strained to the substrate. Indices are on the axes of each space group's standard setting. Each crystal was relaxed beforehand in r²SCAN+rVV10 in VASP. The learned potential PET-MAD ranked its faces and endings, and with D3 chose the arrangement, and but for magnetic metals and some other magnets set the film's thinning and inner displacements and each slab's far face, which DFT holds as they are. r²SCAN+rVV10 in our DFT code (PAW, 480 eV, dipole correction) relaxed up to 6 Å on each side of the interface, and the same atoms of each slab alone, for up to three pairs of endings. The values are those of the pair with the highest work of separation less the cost of its two cuts, which is the potential's less what the bare slabs gain in DFT.", "check_against_measurements": {"summary": "The works were compared with published values for 30 pairs. The 6 pairs of solid elements, whose values rest on estimated surface energies, were 0.27 J/m² off (root mean square), but the 24 of a metal on a carbide, nitride or boride, mostly measured as liquid drops and then raised by 28% (the median by which the solid metals' calculated surface energies exceed their liquids' measured surface tensions), were 1.3 J/m² too high on average, and their differences hardly beat predicting none (1.15 against 1.26 J/m²). The work functions of 41 faces, nearly all of elements, were 0.31 eV off, and 0.11 eV too low on average. Works between other compounds, and the distance, are unchecked. About a fifth of the library was added after this comparison: most of its magnets, ordered alloys and semimetals, every crystal of over 24 atoms, and those with Pr, Nd or a noble gas.", "properties": {"work of separation": {"bar": "missed, with an error in a change of 1.18 J/m², against a bar of 0.45 and 1.44 for predicting no change", "least_change_taken_as_resolved": "1.45 J/m²"}, "contact potential": {"bar": "missed, with an error in a change of 0.41 eV, against a bar of 0.30 and 0.82 for predicting no change", "least_change_taken_as_resolved": "0.45 eV"}}}, "warnings": ["Nothing tests how far the two crystals would react in time, or whether this interface could be grown. Other faces, endings or oxygen contents can give very different values."], "substrate": {"formula": "WC", "space_group": "P-6m2", "lattice_lengths_A": [2.905, 2.905, 2.833], "face": "(10-10)", "cells_in_the_ending": 1, "outer_planes_before_relaxing": "C, W at 0.8 Å, C at 2.5 Å", "on_the_relaxed_bare_face": "each element's outermost atom lies at a depth of 0.0 Å for C and 0.6 Å for W", "bare_work_function_eV": 5.49}, "film": {"formula": "TiB", "space_group": "Pnma", "lattice_lengths_A": [6.101, 3.047, 4.554], "face": "(001)", "cells_in_the_ending": 1, "outer_planes_before_relaxing": "TiB, TiB at 1.3 Å, TiB at 2.3 Å", "on_the_relaxed_bare_face": "each element's outermost atom lies at a depth of 0.0 Å for Ti and 0.2 Å for B", "note": "The lattice lengths are the unstrained crystal's, and the bare levels the strained film's.", "bare_work_function_eV": 3.6}, "fit": "4 cells of TiB(001) on 9 of WC(10-10), with [120] along [0001], in 74.1 Å² and 186 atoms; the film is strained by +1.1% and −1.5% in the plane and +0.2% along its normal", "values": {"work_of_separation_J_per_m2": 4.87, "shortest_distance_across_A": 1.59, "contact_potential_eV": -1.89}, "standard_errors": {"work_of_separation_J_per_m2": 0.02, "contact_potential_eV": 0.09, "shortest_distance_across_A": 0.03}, "definitions": {"work_of_separation_J_per_m2": "The energy to part the interface into two relaxed slabs, with the film still strained.", "shortest_distance_across_A": "The shortest distance between an atom of the substrate and one of the film.", "contact_potential_eV": "The film's work function less the substrate's, on the bare faces that join.", "standard_errors": "Rough allowances for tied endings, a field in a slab, charge in r²SCAN's bands or a semimetal's gap on the k-mesh. They aren't statistical, and leave out the method's own error."}, "search": ["the learned potential PET-MAD, with D3's dispersion, relaxed 30 placings of 3 pairs of endings, and has a work of separation of 5.10 J/m² for this one", "WC ends, before relaxing and in one cell of its face, in C, W at 0.8 Å, C at 2.5 Å", "TiB ends, before relaxing and in one cell of its face, in TiB, TiB at 1.3 Å, TiB at 2.3 Å"], "other_endings": ["in the same DFT with TiB ending in TiB, TiB at 1.1 Å, TiB at 2.3 Å, which ranks 0.02 J/m² behind: contact potential −1.72 eV and work of separation 4.91 J/m², with a bare work function of 3.77 eV for TiB and B–C nearest across (its joined cell's furthest atom, of C, moved 0.38 Å)", "in the same DFT with TiB ending in B, TiB at 1.0 Å, TiB at 2.2 Å, which ranks 0.59 J/m² behind: contact potential −1.62 eV and work of separation 4.56 J/m², with a bare work function of 3.88 eV for TiB and B–C nearest across (its joined cell's furthest atom, of B, moved 0.42 Å)", "another pair of endings ties with the first, in this ranking or in the potential's alone, so its values could have come first"], "bonding": "shortest distance across 1.59 Å (B–C, the film's atom first); contacts within 1.17 times their covalent radii and 0.7 Å of both atoms' shortest: B–C 8.1 per nm² at 1.59–1.73 Å, Ti–C 16.2 per nm² at 2.03–2.45 Å, B–W 4.1 per nm² at 2.36–2.38 Å, Ti–W 5.4 per nm² at 2.66–2.96 Å", "structure": {"cell_A": [[8.499, 0.0, 0.0], [0.0, 8.715, 0.0], [0.0, 0.0, 38.4]], "symbols": "W C W C W C W C W C W C W C W C W C W C W C W C W C W C W C W C W C W C W C W C W C W C W C W C W C W C W C W C W C W C W C W C W C W C W C W C W C W C W C W C W C W C W C W C W C B Ti Ti B B Ti Ti B B Ti Ti B B Ti Ti B B Ti Ti B B Ti Ti B B Ti Ti B B Ti Ti B B Ti Ti B B Ti Ti B B Ti Ti B B Ti Ti B B Ti Ti B B Ti Ti B B Ti Ti B B Ti Ti B B Ti Ti B B Ti Ti B B Ti Ti B B Ti Ti B B Ti Ti B B Ti Ti B B Ti Ti B B Ti Ti B", "substrate_atoms": 90, "positions_from_the_learned_potential_A": [[8.5, 8.71, 6.84], [1.41, 1.45, 7.57], [8.5, 1.45, 9.27], [1.41, 8.71, 10.13], [0.0, 0.0, 11.8], [1.42, 1.45, 12.64], [0.01, 1.45, 14.32], [1.42, 0.0, 15.16], [0.02, 8.7, 16.88], [1.46, 1.43, 17.69], [8.5, 2.9, 6.84], [1.41, 4.36, 7.57], [8.5, 4.36, 9.27], [1.41, 2.9, 10.13], [0.0, 2.9, 11.8], [1.42, 4.36, 12.64], [0.0, 4.37, 14.33], [1.45, 2.91, 15.14], [0.02, 2.91, 16.74], [1.39, 4.38, 17.76], [8.5, 5.81, 6.84], [1.41, 7.26, 7.57], [8.5, 7.26, 9.27], [1.41, 5.81, 10.13], [0.0, 5.81, 11.8], [1.42, 7.26, 12.64], [8.5, 7.26, 14.35], [1.4, 5.81, 15.16], [8.49, 5.82, 16.99], [1.51, 7.27, 17.71], [2.83, 8.71, 6.84], [4.25, 1.45, 7.57], [2.83, 1.45, 9.27], [4.24, 8.71, 10.13], [2.83, 0.0, 11.8], [4.25, 1.45, 12.64], [2.84, 1.46, 14.32], [4.25, 0.01, 15.15], [2.82, 0.02, 16.82], [4.3, 1.43, 17.86], [2.83, 2.9, 6.84], [4.25, 4.36, 7.57], [2.83, 4.36, 9.27], [4.24, 2.9, 10.13], [2.83, 2.9, 11.8], [4.25, 4.36, 12.64], [2.83, 4.35, 14.32], [4.24, 2.89, 15.15], [2.84, 2.89, 16.9], [4.29, 4.29, 17.67], [2.83, 5.81, 6.84], [4.25, 7.26, 7.57], [2.83, 7.26, 9.27], [4.24, 5.81, 10.13], [2.83, 5.81, 11.8], [4.25, 7.26, 12.64], [2.83, 7.26, 14.32], [4.26, 5.8, 15.14], [2.84, 5.8, 16.75], [4.15, 7.25, 17.55], [5.66, 8.71, 6.84], [7.08, 1.45, 7.57], [5.66, 1.45, 9.27], [7.08, 8.71, 10.13], [5.67, 0.0, 11.8], [7.08, 1.45, 12.64], [5.67, 1.45, 14.32], [7.09, 0.0, 15.18], [5.66, 0.02, 16.88], [7.1, 1.57, 17.55], [5.66, 2.9, 6.84], [7.08, 4.36, 7.57], [5.66, 4.36, 9.27], [7.08, 2.9, 10.13], [5.67, 2.9, 11.8], [7.08, 4.36, 12.64], [5.67, 4.36, 14.32], [7.08, 2.91, 15.1], [5.66, 2.91, 16.8], [7.08, 4.25, 17.71], [5.66, 5.81, 6.84], [7.08, 7.26, 7.57], [5.66, 7.26, 9.27], [7.08, 5.81, 10.13], [5.67, 5.81, 11.8], [7.08, 7.26, 12.64], [5.67, 7.26, 14.34], [7.09, 5.81, 15.21], [5.67, 5.78, 16.9], [7.03, 7.32, 17.76], [7.77, 4.39, 31.43], [5.61, 4.4, 31.56], [7.69, 2.31, 30.57], [1.5, 2.1, 30.31], [4.93, 5.13, 29.46], [7.24, 4.93, 29.29], [0.87, 2.76, 28.19], [7.07, 2.94, 28.05], [7.88, 4.28, 27.15], [5.56, 4.47, 27.04], [7.7, 2.28, 25.9], [1.51, 2.1, 25.79], [4.95, 5.11, 24.88], [7.26, 4.92, 24.78], [0.89, 2.74, 23.62], [7.08, 2.92, 23.51], [7.88, 4.26, 22.64], [5.59, 4.43, 22.5], [7.59, 2.35, 21.28], [1.48, 2.11, 21.32], [4.89, 5.2, 20.52], [7.14, 5.02, 19.85], [0.95, 2.76, 19.23], [7.12, 2.86, 18.66], [5.65, 2.21, 31.43], [3.48, 2.22, 31.56], [5.57, 0.13, 30.57], [7.88, 8.63, 30.31], [2.8, 2.95, 29.46], [5.12, 2.76, 29.29], [7.24, 0.58, 28.19], [4.94, 0.76, 28.05], [5.76, 2.1, 27.15], [3.44, 2.29, 27.04], [5.58, 0.1, 25.9], [7.88, 8.63, 25.79], [2.83, 2.93, 24.88], [5.13, 2.74, 24.78], [7.26, 0.57, 23.64], [4.95, 0.74, 23.53], [5.76, 2.09, 22.66], [3.47, 2.26, 22.49], [5.47, 0.2, 21.3], [7.87, 8.65, 21.36], [2.76, 2.99, 20.51], [4.89, 2.93, 19.68], [7.23, 0.42, 19.25], [4.98, 0.72, 19.11], [3.52, 0.03, 31.43], [1.36, 0.04, 31.56], [3.44, 6.66, 30.57], [5.75, 6.45, 30.31], [0.68, 0.77, 29.46], [2.99, 0.58, 29.29], [5.11, 7.12, 28.19], [2.82, 7.29, 28.05], [3.63, 8.63, 27.15], [1.31, 0.11, 27.04], [3.45, 6.64, 25.9], [5.76, 6.45, 25.79], [0.7, 0.75, 24.88], [3.01, 0.56, 24.78], [5.13, 7.1, 23.63], [2.84, 7.28, 23.51], [3.64, 8.63, 22.66], [1.36, 0.09, 22.5], [3.37, 6.74, 21.28], [5.74, 6.46, 21.36], [0.61, 0.81, 20.52], [2.79, 0.79, 19.69], [5.27, 7.15, 19.24], [2.88, 7.22, 18.65], [1.4, 6.57, 31.43], [7.73, 6.58, 31.56], [1.32, 4.48, 30.57], [3.63, 4.27, 30.31], [7.05, 7.31, 29.46], [0.87, 7.11, 29.29], [2.99, 4.94, 28.19], [0.69, 5.11, 28.05], [1.51, 6.45, 27.15], [7.69, 6.65, 27.04], [1.33, 4.46, 25.9], [3.63, 4.27, 25.79], [7.08, 7.28, 24.88], [0.88, 7.1, 24.78], [3.01, 4.92, 23.62], [0.71, 5.1, 23.52], [1.52, 6.45, 22.64], [7.72, 6.61, 22.53], [1.25, 4.54, 21.32], [3.62, 4.3, 21.31], [7.02, 7.35, 20.61], [0.76, 7.21, 19.82], [3.01, 4.84, 19.21], [0.77, 5.01, 19.12]], "relaxed_positions_A": [[8.5, 8.71, 6.84], [1.41, 1.45, 7.57], [8.5, 1.45, 9.27], [1.41, 8.71, 10.13], [0.0, 0.0, 11.8], [1.42, 1.45, 12.64], [0.0, 1.45, 14.31], [1.42, 0.0, 15.15], [0.02, 8.7, 16.86], [1.48, 1.45, 17.67], [8.5, 2.9, 6.84], [1.41, 4.36, 7.57], [8.5, 4.36, 9.27], [1.41, 2.9, 10.13], [0.0, 2.9, 11.8], [1.42, 4.36, 12.64], [0.0, 4.37, 14.32], [1.44, 2.91, 15.14], [0.01, 2.9, 16.74], [1.4, 4.37, 17.75], [8.5, 5.81, 6.84], [1.41, 7.26, 7.57], [8.5, 7.26, 9.27], [1.41, 5.81, 10.13], [0.0, 5.81, 11.8], [1.42, 7.26, 12.64], [8.5, 7.26, 14.34], [1.4, 5.81, 15.16], [8.5, 5.81, 16.93], [1.5, 7.27, 17.65], [2.83, 8.71, 6.84], [4.25, 1.45, 7.57], [2.83, 1.45, 9.27], [4.24, 8.71, 10.13], [2.83, 0.0, 11.8], [4.25, 1.45, 12.64], [2.84, 1.45, 14.31], [4.26, 0.01, 15.15], [2.82, 0.02, 16.8], [4.28, 1.43, 17.84], [2.83, 2.9, 6.84], [4.25, 4.36, 7.57], [2.83, 4.36, 9.27], [4.24, 2.9, 10.13], [2.83, 2.9, 11.8], [4.25, 4.36, 12.64], [2.83, 4.35, 14.31], [4.23, 2.89, 15.14], [2.84, 2.89, 16.87], [4.26, 4.28, 17.65], [2.83, 5.81, 6.84], [4.25, 7.26, 7.57], [2.83, 7.26, 9.27], [4.24, 5.81, 10.13], [2.83, 5.81, 11.8], [4.25, 7.26, 12.64], [2.84, 7.26, 14.31], [4.26, 5.8, 15.14], [2.84, 5.8, 16.75], [4.15, 7.25, 17.52], [5.66, 8.71, 6.84], [7.08, 1.45, 7.57], [5.66, 1.45, 9.27], [7.08, 8.71, 10.13], [5.67, 0.0, 11.8], [7.08, 1.45, 12.64], [5.66, 1.45, 14.32], [7.09, -0.01, 15.18], [5.66, 0.01, 16.85], [7.1, 1.55, 17.53], [5.66, 2.9, 6.84], [7.08, 4.36, 7.57], [5.66, 4.36, 9.27], [7.08, 2.9, 10.13], [5.67, 2.9, 11.8], [7.08, 4.36, 12.64], [5.67, 4.36, 14.32], [7.08, 2.91, 15.11], [5.65, 2.91, 16.78], [7.07, 4.26, 17.68], [5.66, 5.81, 6.84], [7.08, 7.26, 7.57], [5.66, 7.26, 9.27], [7.08, 5.81, 10.13], [5.67, 5.81, 11.8], [7.08, 7.26, 12.64], [5.67, 7.26, 14.33], [7.08, 5.81, 15.2], [5.67, 5.77, 16.88], [7.07, 7.29, 17.81], [7.75, 4.4, 31.45], [5.59, 4.41, 31.58], [7.67, 2.31, 30.59], [1.49, 2.1, 30.34], [4.91, 5.14, 29.48], [7.22, 4.94, 29.31], [0.85, 2.77, 28.21], [7.05, 2.94, 28.08], [7.86, 4.28, 27.17], [5.54, 4.48, 27.07], [7.68, 2.29, 25.92], [1.49, 2.1, 25.82], [4.93, 5.11, 24.91], [7.24, 4.93, 24.81], [0.87, 2.73, 23.64], [7.06, 2.93, 23.53], [7.86, 4.27, 22.67], [5.57, 4.44, 22.49], [7.56, 2.36, 21.3], [1.45, 2.12, 21.32], [4.89, 5.2, 20.52], [7.1, 5.1, 19.75], [0.9, 2.76, 19.24], [7.09, 2.87, 18.65], [5.63, 2.22, 31.45], [3.46, 2.23, 31.58], [5.55, 0.13, 30.59], [7.86, 8.64, 30.34], [2.78, 2.96, 29.48], [5.1, 2.76, 29.31], [7.22, 0.59, 28.21], [4.92, 0.77, 28.08], [5.74, 2.1, 27.17], [3.42, 2.3, 27.07], [5.56, 0.11, 25.92], [7.86, 8.64, 25.82], [2.81, 2.94, 24.91], [5.11, 2.75, 24.81], [7.25, 0.57, 23.65], [4.94, 0.75, 23.54], [5.75, 2.09, 22.69], [3.46, 2.27, 22.48], [5.43, 0.24, 21.31], [7.84, 8.66, 21.37], [2.73, 3.01, 20.53], [4.85, 2.96, 19.63], [7.22, 0.46, 19.25], [4.96, 0.73, 19.09], [3.5, 0.04, 31.45], [1.34, 0.05, 31.58], [3.42, 6.67, 30.59], [5.73, 6.46, 30.34], [0.66, 0.78, 29.48], [2.97, 0.58, 29.31], [5.1, 7.13, 28.21], [2.8, 7.3, 28.08], [3.61, 8.64, 27.17], [1.3, 0.12, 27.07], [3.43, 6.65, 25.92], [5.74, 6.46, 25.82], [0.68, 0.76, 24.91], [2.99, 0.57, 24.81], [5.12, 7.09, 23.65], [2.81, 7.29, 23.54], [3.62, 8.62, 22.69], [1.33, 0.1, 22.5], [3.34, 6.75, 21.3], [5.71, 6.48, 21.36], [0.6, 0.8, 20.52], [2.76, 0.84, 19.64], [5.21, 7.15, 19.25], [2.86, 7.25, 18.65], [1.38, 6.58, 31.45], [7.71, 6.59, 31.58], [1.3, 4.49, 30.59], [3.61, 4.28, 30.34], [7.03, 7.32, 29.48], [0.85, 7.12, 29.31], [2.97, 4.95, 28.21], [0.68, 5.12, 28.08], [1.49, 6.46, 27.17], [7.67, 6.66, 27.07], [1.31, 4.47, 25.92], [3.61, 4.28, 25.82], [7.06, 7.29, 24.91], [0.86, 7.11, 24.81], [3.0, 4.92, 23.64], [0.69, 5.1, 23.54], [1.5, 6.45, 22.68], [7.71, 6.62, 22.52], [1.21, 4.57, 21.32], [3.59, 4.31, 21.32], [6.98, 7.37, 20.61], [0.66, 7.23, 19.7], [3.01, 4.87, 19.23], [0.75, 5.03, 19.11]], "largest_force_eV_per_A": 0.053}, "run_times": ["structure search with the learned potential PET-MAD and D3 (186 atoms): 262 s on 16 vCPUs (AMD EPYC).", "r²SCAN+rVV10 relaxation of a slab in our DFT code, 7 runs (90 to 186 atoms): 52 to 709 s each on 16 vCPUs (AMD EPYC).", "r²SCAN+rVV10 single point of a slab in our DFT code, 7 runs (90 to 186 atoms): 27 to 716 s each on 16 vCPUs (AMD EPYC, Intel Xeon)."]}